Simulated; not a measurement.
{"formula": "ZrNbRu2", "space_group": "P4/mmm", "property": "electric field gradients and quadrupole couplings", "method": {"name": "r²SCAN", "program": "dft", "known_error": "In our tests on 74 crystals, none a known magnet or with a U, 83 quadrupole couplings lay typically 10% from the measured ones, but small ones can be far off, and in four salts with nearly degenerate d orbitals Fe's Mössbauer splittings were mostly 1.6 to 3 times too large."}, "notes": ["The gradients are for atoms at rest. Vzz is the tensor's principal value of largest size. A coupling is the size of eQVzz/h, for the isotope's tabulated quadrupole moment Q (Stone, IAEA, INDC(NDS)-0833, 2021).", "The gradients are those of the magnetic state, whose order, uneven filling of the orbitals or slight distortion can give a site a gradient or an asymmetry that the structure's symmetry forbids. Where it makes a site's atoms differ, the largest is given. An NQR line leaves out the hyperfine field of that order, which would split it."], "caution": "Some of these results are doubtful; see the notes after them.", "structure": {"cell": {"a": 3.188, "c": 6.501}, "sites": [["Zr", "1a", 0, 0, 0], ["Nb", "1b", 0, 0, 0.5], ["Ru", "2h", 0.5, 0.5, 0.2591]], "relaxed_in": "r²SCAN", "starting_structure": "a calculated one from the Alexandria database"}, "values": {"sites": {"Zr": {"Vzz_1e21_V_per_m2": -0.46, "asymmetry": 0.0, "isotope": "91Zr", "quadrupole_coupling_size_MHz": 1.98, "highest_NQR_line_MHz": 0.593}, "Nb": {"Vzz_1e21_V_per_m2": -0.27, "asymmetry": 0.0, "Vzz_axis": "along c", "isotope": "93Nb", "quadrupole_coupling_size_MHz": 2.08, "highest_NQR_line_MHz": 0.347}, "Ru": {"Vzz_1e21_V_per_m2": 0.7, "asymmetry": 0.0, "isotope": "101Ru", "quadrupole_coupling_size_MHz": 7.84, "highest_NQR_line_MHz": 2.35}}}, "ground_state": {"method": "r²SCAN", "program": "dft", "energy_above_hull_meV_per_atom": 56, "magnetic_order": "ferromagnetic", "kind_of_order_is_decided_in_this_method": false}, "notes_on_the_results": {"notes": ["At Nb, a coarser mesh of k-points changes the gradient by 5%.", "By Löwdin's projections, Nb's d orbitals hold 4.10 electrons, and dxy + dx²−y² − (dxz + dyz)/2 − dz² is +0.01, with z along the axis of Vzz. These counts move charge from anions to cations, so they compare only between sites with like neighbours, and to about 0.03 electron. A positive imbalance makes Vzz more positive, but uneven p orbitals, which aren't counted, often outweigh it.", "At Zr and Ru, a coarser mesh of k-points may change the gradient by up to a quarter, or by 0.04 × 10²¹ V/m² where it is small.", "The remaining notes are on the crystal's structure and ground state.", "The magnetic order is undecided, since the lowest states are too close to rank with confidence. DFT often gives a metal weak moments that the real one lacks, so this one's may not be real."]}, "run_times": {"this_property": ["r²SCAN single point with electric field gradients, 2 runs (4 atoms, spin-polarised): 32 s (5,832 k-points) and 57 s (15,000 k-points) on 16 vCPUs (AMD EPYC).", "r²SCAN single point (4 atoms, 3,240 k-points, spin-polarised): 43 s on 4 vCPUs (AMD EPYC).", "Together these used 27 vCPU-minutes."]}}